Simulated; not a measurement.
{"material": "amorphous Al₀.₉Ga₀.₁O₁.₀₉N₀.₂₇ on GaN", "family": "amorphous insulators on GaN and silicon carbide", "design": {"channel": "GaN", "host": "Al", "guest": "Ga", "share": 0.1, "nitrogen": 0.2}, "what": "one cell of amorphous Al₀.₉Ga₀.₁O₁.₀₉N₀.₂₇", "formula": "Al47Ga5N14O57", "method": "Quenched from the melt with the learned potential PET-MAD, which also gave the vibrations, and relaxed with its cell in r²SCAN (our DFT code). The gap with vibrations is from one snapshot, so its difference from the gap at rest is noisy. A gap is at Γ. It passes over one filled level for every 20 anions, and up to as many empty ones that are spread over fewer than ten atoms. The optical permittivity is from r²SCAN in VASP.", "check_against_measurements": {"summary": "Barriers for holes were compared with 18 photoemission values from three groups, mostly of simple oxides on GaN. A change of insulator within one group's values was 0.63 eV off, against 1.03 eV for predicting no change, but among the metal oxides alone it was hardly better than predicting no change. Barriers for electrons failed the same check (1.6 eV off, no better than no change), and oxynitrides, the interface's own dipole and the other properties are unchecked.", "properties": {"barrier for holes": {"bar": "missed, with an error in a change of 0.63 eV, where 0.5 was allowed and predicting no change gives 1.03", "least_change_taken_as_resolved": "0.65 eV"}}, "failed": {"barrier for electrons": "an error in a change of 1.63 eV, against a bar of 0.50 and 1.60 for predicting no change"}}, "known_limit": "Against 12 measured cases on GaN and SiC, ten of this method's conduction edges were within about 0.8 eV, as often high as low. MgO's was about 3 eV too low, and that of an oxide of Al and Ti 1.5 eV too high. So a change in the barrier for electrons between insulators was no better than predicting none.", "caveats": ["By our own rule, a cell is partly crystallised if its cations' strongest Bragg peak is over half a perfect crystal's. Glassy ones have 0.15 to 0.4 of it, and some lie between.", "The hybrid's gaps of these glasses can miss those of real films by about 2 eV either way. Silica's is 9.9 eV against a measured 8.9 (Afanas'ev and Stesmans, 2000), and MgO's barriers on GaN are 2.3 eV for holes and 0.1 for electrons, against a measured 1.2 and 2.8 (Supardan and colleagues, 2019)."], "quench_ps": 14.4, "partly_crystallised": false, "gap_ev": {"r2scan": 3.742, "hse06": 4.692, "dielectric_dependent_pbe0": 6.342, "dielectric_dependent_pbe0_with_vibrations": 6.061}, "cations": {"Al": {"anions_around": 4.277, "median_bond_angstrom": 1.811}, "Ga": {"anions_around": 4.2, "median_bond_angstrom": 1.92}}, "largest_force_left_ev_angstrom": 0.04, "structure_from_learned_potential": {"lattice_angstrom": [[11.621, 0.0, 0.0], [0.0, 11.621, 0.0], [0.0, 0.0, 11.621]], "sites_fractional": [["Al", 0.2652, 0.3887, 0.3592], ["Al", 0.6491, 0.7516, 0.3803], ["O", 0.4813, 0.7805, 0.6836], ["Al", 0.4564, 0.2422, 0.6869], ["N", 0.7921, 0.2094, 0.2525], ["O", 0.4344, 0.3868, 0.6755], ["O", 0.3366, 0.1736, 0.616], ["Al", 0.8761, 0.7444, 0.9915], ["Al", 0.0912, 0.1103, 0.9421], ["O", 0.796, 0.7249, 0.8648], ["Al", 0.1616, 0.7571, 0.9514], ["O", 0.1501, 0.4991, 0.1003], ["Al", 0.1321, 0.1274, 0.3971], ["N", 0.4526, 0.9986, 0.987], ["N", 0.3733, 0.8811, 0.2394], ["N", 0.123, 0.8564, 0.3932], ["Al", 0.8461, 0.6587, 0.2561], ["Al", 0.5414, 0.6404, 0.7016], ["N", 0.26, 0.8803, 0.6225], ["Al", 0.8329, 0.1449, 0.3991], ["O", 0.5278, 0.6154, 0.849], ["O", 0.6631, 0.577, 0.0178], ["O", 0.644, 0.4089, 0.4611], ["O", 0.0731, 0.2046, 0.8294], ["Al", 0.1986, 0.2313, 0.5797], ["Al", 0.9312, 0.4916, 0.8049], ["O", 0.461, 0.2559, 0.0265], ["O", 0.2609, 0.8425, 0.0226], ["Al", 0.2637, 0.7996, 0.3432], ["O", 0.8256, 0.3581, 0.0868], ["O", 0.6961, 0.9707, 0.6772], ["Al", 0.5699, 0.8925, 0.6382], ["Al", 0.4268, 0.5978, 0.4478], ["Ga", 0.6275, 0.1442, 0.2663], ["O", 0.2249, 0.0018, 0.845], ["Al", 0.4146, 0.5975, 0.953], ["O", 0.1373, 0.4697, 0.3254], ["O", 0.6921, 0.6245, 0.7089], ["Al", 0.4449, 0.2624, 0.1756], ["Al", 0.6894, 0.6058, 0.8706], ["O", 0.8658, 0.6346, 0.0949], ["O", 0.8125, 0.5018, 0.8943], ["O", 0.0486, 0.205, 0.6269], ["Al", 0.8272, 0.7068, 0.7098], ["O", 0.6493, 0.9888, 0.1927], ["Al", 0.0133, 0.8303, 0.2827], ["O", 0.0031, 0.9946, 0.8775], ["Al", 0.3454, 0.0295, 0.2904], ["O", 0.3905, 0.014, 0.4322], ["O", 0.9882, 0.17, 0.3825], ["N", 0.625, 0.8725, 0.4803], ["O", 0.0392, 0.9321, 0.1692], ["Ga", 0.0542, 0.3187, 0.3379], ["Al", 0.6008, 0.6236, 0.1487], ["O", 0.843, 0.8038, 0.6054], ["Al", 0.3345, 0.0222, 0.5759], ["O", 0.554, 0.6239, 0.3755], ["O", 0.2035, 0.3678, 0.6571], ["O", 0.8164, 0.2591, 0.5106], ["Al", 0.1259, 0.5858, 0.2275], ["Al", 0.9039, 0.2532, 0.6288], ["Al", 0.9595, 0.951, 0.0278], ["O", 0.3604, 0.4609, 0.9147], ["Al", 0.3257, 0.47, 0.6211], ["O", 0.3447, 0.4712, 0.4544], ["Al", 0.7244, 0.3503, 0.2093], ["Al", 0.0868, 0.3384, 0.754], ["O", 0.0195, 0.7881, 0.9929], ["O", 0.2467, 0.6106, 0.6536], ["Ga", 0.4931, 0.98, 0.1389], ["O", 0.6106, 0.2198, 0.6518], ["N", 0.4555, 0.6473, 0.0947], ["O", 0.0485, 0.9604, 0.6636], ["O", 0.4849, 0.0118, 0.6157], ["N", 0.4588, 0.1168, 0.2281], ["O", 0.6441, 0.1293, 0.8719], ["N", 0.0585, 0.2725, 0.1853], ["O", 0.2003, 0.0758, 0.2759], ["O", 0.1838, 0.064, 0.52], ["O", 0.852, 0.1404, 0.7186], ["Ga", 0.1152, 0.6167, 0.7433], ["Al", 0.9076, 0.23, 0.1347], ["O", 0.0038, 0.6677, 0.266], ["Al", 0.7754, 0.9195, 0.5457], ["Al", 0.6981, 0.1138, 0.7372], ["Al", 0.364, 0.3119, 0.9267], ["O", 0.6591, 0.7538, 0.2184], ["O", 0.4161, 0.207, 0.8295], ["Al", 0.6783, 0.5245, 0.3788], ["Al", 0.9939, 0.0813, 0.7444], ["O", 0.2357, 0.6898, 0.2364], ["O", 0.2548, 0.6357, 0.9461], ["O", 0.853, 0.0106, 0.4613], ["O", 0.3153, 0.3432, 0.2178], ["O", 0.2209, 0.323, 0.9844], ["O", 0.3435, 0.7245, 0.4531], ["O", 0.95, 0.6161, 0.7178], ["O", 0.8234, 0.8776, 0.0478], ["O", 0.9359, 0.373, 0.7129], ["Al", 0.0974, 0.0803, 0.1613], ["Al", 0.5422, 0.0193, 0.4654], ["O", 0.8571, 0.8215, 0.2722], ["N", 0.6361, 0.1372, 0.4268], ["Al", 0.1816, 0.3491, 0.1288], ["N", 0.9724, 0.1091, 0.0589], ["Al", 0.6598, 0.2691, 0.5113], ["O", 0.4461, 0.5926, 0.5978], ["Al", 0.51, 0.1327, 0.9312], ["Al", 0.7484, 0.8776, 0.1802], ["Al", 0.1262, 0.92, 0.5339], ["Al", 0.1657, 0.905, 0.7495], ["N", 0.7206, 0.5135, 0.2246], ["N", 0.1871, 0.2734, 0.4274], ["O", 0.2017, 0.0824, 0.0461], ["O", 0.7682, 0.6504, 0.397], ["O", 0.1376, 0.7653, 0.8012], ["Al", 0.2038, 0.4876, 0.9523], ["N", 0.0896, 0.482, 0.8402], ["Al", 0.7943, 0.504, 0.0544], ["O", 0.5802, 0.3113, 0.2191], ["Al", 0.2993, 0.9831, 0.9746], ["Al", 0.3362, 0.7419, 0.6096], ["Ga", 0.3516, 0.7596, 0.1348]]}, "structure_after_r2scan": {"lattice_angstrom": [[11.184, -0.028, 0.164], [-0.028, 11.537, 0.048], [0.164, 0.048, 12.145]], "sites_fractional": [["Al", 0.2688, 0.3926, 0.3559], ["Al", 0.656, 0.7546, 0.3738], ["O", 0.4771, 0.7714, 0.6793], ["Al", 0.4473, 0.239, 0.6966], ["N", 0.7931, 0.2194, 0.2597], ["O", 0.4282, 0.3852, 0.688], ["O", 0.3295, 0.1704, 0.621], ["Al", 0.8813, 0.7503, 0.9867], ["Al", 0.0775, 0.1362, 0.9498], ["O", 0.8049, 0.7262, 0.8634], ["Al", 0.175, 0.7793, 0.9358], ["O", 0.1507, 0.5073, 0.0994], ["Al", 0.1329, 0.1227, 0.3921], ["N", 0.4543, 0.9954, 0.9999], ["N", 0.3815, 0.8798, 0.2493], ["N", 0.1188, 0.8603, 0.3967], ["Al", 0.8442, 0.66, 0.245], ["Al", 0.5406, 0.6307, 0.7042], ["N", 0.2517, 0.8811, 0.6187], ["Al", 0.8263, 0.1465, 0.4045], ["O", 0.5262, 0.6161, 0.8494], ["O", 0.6645, 0.583, 0.0176], ["O", 0.6404, 0.4075, 0.451], ["O", 0.0845, 0.2088, 0.8249], ["Al", 0.196, 0.2341, 0.5686], ["Al", 0.9279, 0.4853, 0.8026], ["O", 0.4598, 0.2517, 0.0253], ["O", 0.2535, 0.8332, 0.0525], ["Al", 0.2668, 0.7983, 0.3534], ["O", 0.8285, 0.3624, 0.0892], ["O", 0.6957, 0.9637, 0.6708], ["Al", 0.5686, 0.8837, 0.6297], ["Al", 0.4307, 0.5993, 0.4528], ["Ga", 0.6267, 0.1517, 0.2705], ["O", 0.2389, 0.9167, 0.8651], ["Al", 0.4132, 0.6018, 0.9569], ["O", 0.1319, 0.4668, 0.3178], ["O", 0.6969, 0.6237, 0.7162], ["Al", 0.4443, 0.2658, 0.1692], ["Al", 0.6901, 0.6084, 0.8732], ["O", 0.8742, 0.638, 0.0867], ["O", 0.8106, 0.4975, 0.8961], ["O", 0.0501, 0.2053, 0.6308], ["Al", 0.8349, 0.7067, 0.7124], ["O", 0.6545, 0.9948, 0.198], ["Al", 0.0135, 0.8376, 0.2833], ["O", 0.0099, 0.0117, 0.881], ["Al", 0.3483, 0.0289, 0.2943], ["O", 0.3917, 0.0194, 0.4308], ["O", 0.9862, 0.1732, 0.3852], ["N", 0.631, 0.8686, 0.4794], ["O", 0.0361, 0.9405, 0.172], ["Ga", 0.0549, 0.3148, 0.3344], ["Al", 0.6005, 0.6246, 0.1464], ["O", 0.8557, 0.8003, 0.6065], ["Al", 0.3291, 0.022, 0.5697], ["O", 0.5535, 0.628, 0.37], ["O", 0.1988, 0.3737, 0.6393], ["O", 0.815, 0.2602, 0.5153], ["Al", 0.1286, 0.5883, 0.2263], ["Al", 0.9003, 0.252, 0.6295], ["Al", 0.9655, 0.9545, 0.0281], ["O", 0.3602, 0.46, 0.929], ["Al", 0.3304, 0.4695, 0.616], ["O", 0.3433, 0.4725, 0.4544], ["Al", 0.7257, 0.3591, 0.2098], ["Al", 0.0902, 0.3383, 0.745], ["O", 0.0255, 0.8077, 0.9869], ["O", 0.254, 0.6099, 0.6534], ["Ga", 0.4968, 0.982, 0.1442], ["O", 0.6035, 0.2148, 0.6483], ["N", 0.4521, 0.6456, 0.0948], ["O", 0.045, 0.9648, 0.6714], ["O", 0.4818, 0.0035, 0.6073], ["N", 0.46, 0.122, 0.2276], ["O", 0.6358, 0.1223, 0.8594], ["N", 0.0618, 0.2672, 0.1883], ["O", 0.2012, 0.0772, 0.27], ["O", 0.178, 0.0636, 0.5142], ["O", 0.8492, 0.1392, 0.7189], ["Ga", 0.1177, 0.6093, 0.7434], ["Al", 0.9063, 0.2339, 0.141], ["O", 0.0052, 0.675, 0.2573], ["Al", 0.7836, 0.9134, 0.5463], ["Al", 0.6924, 0.1067, 0.73], ["Al", 0.3576, 0.3098, 0.9333], ["O", 0.6598, 0.754, 0.2147], ["O", 0.4044, 0.203, 0.8362], ["Al", 0.678, 0.5264, 0.3723], ["Al", 0.9972, 0.0871, 0.7501], ["O", 0.2463, 0.6814, 0.258], ["O", 0.2557, 0.6436, 0.9323], ["O", 0.8598, 0.0119, 0.4666], ["O", 0.3159, 0.3509, 0.2148], ["O", 0.209, 0.3202, 0.9918], ["O", 0.3465, 0.7275, 0.4625], ["O", 0.9505, 0.6044, 0.7121], ["O", 0.8218, 0.8796, 0.0473], ["O", 0.9321, 0.3688, 0.7138], ["Al", 0.0979, 0.0878, 0.1585], ["Al", 0.5471, 0.0151, 0.465], ["O", 0.8527, 0.8273, 0.2726], ["N", 0.64, 0.1383, 0.4255], ["Al", 0.1811, 0.357, 0.1312], ["N", 0.9643, 0.115, 0.0612], ["Al", 0.6544, 0.2705, 0.5116], ["O", 0.4643, 0.5786, 0.5915], ["Al", 0.5051, 0.1283, 0.9332], ["Al", 0.7507, 0.8807, 0.1774], ["Al", 0.1127, 0.9212, 0.5361], ["Al", 0.1589, 0.8924, 0.7465], ["N", 0.724, 0.5211, 0.2215], ["N", 0.1932, 0.2704, 0.4204], ["O", 0.196, 0.0795, 0.0326], ["O", 0.7746, 0.6498, 0.3879], ["O", 0.1158, 0.755, 0.7959], ["Al", 0.1987, 0.4934, 0.952], ["N", 0.0923, 0.4748, 0.8372], ["Al", 0.7987, 0.5073, 0.0486], ["O", 0.5767, 0.3225, 0.2142], ["Al", 0.2976, 0.9671, 0.9894], ["Al", 0.3324, 0.7447, 0.6098], ["Ga", 0.3522, 0.7575, 0.1492]]}, "run_times": ["r²SCAN and HSE06 on the channel's crystal in our DFT code (4 atoms): 11 s on 16 vCPUs (Intel Xeon).", "melt, quench and vibrations of the glass with PET-MAD, 6 runs (123 atoms): 2,858 to 3,251 s each on 4 vCPUs (AMD EPYC).", "r²SCAN relaxation of the glass in our DFT code, 6 runs (123 atoms): 129 to 983 s each on 16 vCPUs (Intel Xeon).", "levels of the glass in our DFT code, once with HSE06 and twice with dielectric-dependent PBE0, 6 runs (123 atoms): 217 to 362 s each on 16 vCPUs (Intel Xeon).", "melt and quench of the insulator on the channel with PET-MAD, 10 runs (311 atoms): 717 to 1,972 s each on 16 vCPUs (AMD EPYC, Intel Xeon).", "r²SCAN relaxation of the stack in our DFT code, 10 runs (401 atoms): 360 to 924 s each on 16 vCPUs (Intel Xeon)."]}